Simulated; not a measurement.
{"formula": "Mg2GeO4", "space_group": "Imma", "property": "point defect", "of": {"defect": "interstitial Mg"}, "method": {"name": "HSE06 supercell at one k-point, with the atoms held where r²SCAN left them after a search in PBEsol, and corrected for its size", "program": "VASP 6.6.1, with our DFT code for the band gap and the permittivities, and pydefect 0.10.1 for the correction"}, "notes": ["Charges from +2 to 0 were calculated, in a supercell of 84 atoms whose images lie 10.2 Å apart. There, at one mean-value k-point, away from Γ, VASP relaxed seven defect structures with PBEsol, and then, with r²SCAN, the best at each charge that the defect held. A relaxation stops, often at its first step in the second functional, once it is predicted to gain under 4 meV more in the first or 8 meV in the second, and that gain is counted. One that runs out of steps may have up to 50 meV left. The size correction (after Kumagai and Oba) uses a static permittivity of 7.1 to 12.8 by axis.", "Only its likeliest places were calculated, so a lower one may have been missed. Only the nearest neighbours are listed, so longer bonds may be left out.", "The remaining notes are on the crystal's structure and ground state.", "The gap in r²SCAN is typically 20 to 30% too narrow, by our tests."], "caution": "Some of these results are doubtful; see the notes after them.", "structure": {"cell": {"a": 5.891, "b": 5.871, "c": 8.355}, "sites": [["Mg", "4c", 0.25, 0.25, 0.25], ["Mg", "4e", 0, 0.25, 0.6396], ["Ge", "4a", 0, 0, 0], ["O", "8h", 0, 0.0141, 0.2208], ["O", "8i", 0.2221, 0.25, 0.0007]], "relaxed_in": "r²SCAN", "starting_structure": "a guess, made by putting other elements into another crystal's structure, and relaxing or resizing it with learned potentials"}, "values": {"host_band_gap_eV": 4.93, "stable_charges": null, "transition_levels": [{"charges": "+2/+1", "above_valence_band_eV": null, "below_conduction_band_eV": null}, {"charges": "+1/0", "above_valence_band_eV": null, "below_conduction_band_eV": null}]}, "ground_state": {"method": "r²SCAN", "program": "our DFT code", "energy_above_hull_meV_per_atom": 52, "magnetic_order": "none"}, "notes_on_the_results": {"notes": ["VASP then ran HSE06 on two of the defect's structures and on the perfect cell, with the atoms held. Those are the states that were stable in r²SCAN or might become so, and the hybrid hasn't tested any other charge. The valence-band top is the perfect cell's highest level, moved by r²SCAN's step from its k-point to the true top, and the gap of 4.9 eV is HSE06's by our DFT code.", "As the Fermi level rises through the gap, the defect's charge seems to go from +2 to +1, then 0. (+2/+1) isn't settled: at a charge of +1, the study in r²SCAN, with self-interaction taken out, traps its electron, and the hybrid binds it less than that study does, and by under 0.6 eV if at all, on a structure from that study. (+1/0) isn't settled: at a charge of +1, the study in r²SCAN, with self-interaction taken out, traps its electron, and the hybrid binds it less than that study does, and by under 0.6 eV if at all, on a structure from that study. It isn't known whether the defect can turn negative.", "Counting from the valence-band top, the study from r²SCAN's energies, in the same gap, has (+2/+1) at 4.47 eV; (+1/0) not settled. That study's energy at a charge of +1 isn't plain r²SCAN's, whose self-interaction tends to spread a carrier. The trapped electron's energy is taken from its orbital, as calculated in the same structure without that carrier. Not all of that study's levels are settled.", "At a charge of +2, it has 5 O at 1.87 to 2.20 Å, and one Mg atom has moved 1.5 Å away from it.", "With self-interaction taken out, the study in r²SCAN traps an electron 0.46 eV from the conduction-band bottom, at a charge of +1. Methods can differ by half an eV or more on such a carrier, even on one structure.", "These further numbers aren't settled. A state at a charge of +1 isn't counted, since a carrier is bound less than in r²SCAN with its self-interaction taken out. If it is counted, then by HSE06's own states, at +2 and +1, (+2/+1) lies 0.30 eV inside the conduction band.", "HSE06 often makes so wide a gap too narrow, by a few tenths of an eV or, in the widest, by over 2 eV, so levels may lie further from one edge or both than is given, and one just inside the true gap may be missed.", "The remaining notes are on the crystal's structure and ground state.", "The crystal lies 52 meV per atom above another structure of this formula, a measured one (COD 9010486) in space group Fd-3m."], "on_the_method": {"known_error": "This sort of defect wasn't checked systematically, but donors' levels deeper than 0.1 eV were 0.3 eV from measured ones on average, and anion vacancies' 0.5 eV."}}, "run_times": {"this_property": ["Our DFT code, r²SCAN single point (14 atoms, 72 k-points): 4 s on 4 vCPUs (AMD EPYC).", "Our DFT code, HSE06 single point with band energies (14 atoms, 48 k-points, bands at 2 k-points): 36 s on 16 vCPUs (AMD EPYC).", "Our DFT code, r²SCAN single point with band energies (14 atoms, 5×5×5 k-mesh, bands at 4 k-points): 5 s on 4 vCPUs (AMD EPYC).", "Our DFT code, r²SCAN DFPT Γ-point phonons, permittivity and Born charges with their ground state (14 atoms, 72 k-points, further k-points of its own for the field's response): 20 s on 16 vCPUs (AMD EPYC).", "pydefect, finite-size charge corrections, 12 runs: 2 s each on 4 vCPUs, summing to 24 s.", "Its runs, timed or not, include those on the perfect crystal, and the semilocal search for the defect's structures."]}}